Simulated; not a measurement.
{"formula": "HoFeO3", "space_group": "Pnma", "property": "electric field gradients and quadrupole couplings", "method": {"name": "r²SCAN+U (U = 2.5 eV on Fe)", "program": "our DFT code", "known_error": "In our tests on 74 crystals, none a known magnet or with a U, 83 quadrupole couplings lay typically 10% from the measured ones, but small ones can be far off, and in four salts with nearly degenerate d orbitals Fe's Mössbauer splittings were mostly 1.6 to 3 times too large."}, "notes": ["The gradients are for atoms at rest. Vzz is the tensor's principal value of largest size. A coupling is the size of eQVzz/h, for the isotope's tabulated quadrupole moment Q (Stone, IAEA, INDC(NDS)-0833, 2021). A site's number counts its element's sites in the structure's order.", "The gradients are those of the magnetic state, whose order, uneven filling of the orbitals or slight distortion can give a site a gradient or an asymmetry that the structure's symmetry forbids. Where it makes a site's atoms differ, the largest is given. An NQR line leaves out the hyperfine field of that order, which would split it.", "Any hyperfine field from the 4f moments of Ho is left out.", "The remaining notes are on the crystal's structure and ground state.", "Ho is calculated as trivalent, with its 4f electrons held in the core, so their moment and levels are left out. Its PAW file is pslibrary's, regenerated with an added f projector that was set by agreement with VASP.", "In our tests on oxides, the gap in r²SCAN with a U missed measured ones by 0.5 eV on average, and was about as often too wide as too narrow.", "r²SCAN+U can choose the wrong magnetic order, or give one to a crystal that really has none."], "caution": "Some of these results are doubtful; see the notes after them.", "structure": {"cell": {"a": 5.587, "b": 7.601, "c": 5.25}, "sites": [["Ho", "4c", 0.0707, 0.25, 0.4795], ["Fe", "4a", 0, 0, 0], ["O", "4c", 0.4574, 0.25, 0.6166], ["O", "8d", 0.1948, 0.5597, 0.6917]], "relaxed_in": "r²SCAN+U (U = 2.5 eV on Fe)", "starting_structure": "a measured one from the Crystallography Open Database"}, "values": {"sites": {"Ho": {"Vzz_1e21_V_per_m2": null}, "Fe": {"Vzz_1e21_V_per_m2": 1.47, "asymmetry": 0.83}, "O1": {"Vzz_1e21_V_per_m2": 4.23, "asymmetry": 0.27, "Vzz_axis": "along b", "isotope": "17O", "quadrupole_coupling_size_MHz": 2.62, "highest_NQR_line_MHz": 0.774}, "O2": {"Vzz_1e21_V_per_m2": 4.07, "asymmetry": 0.63, "Vzz_axis": "at 21° to its shortest bond (to Fe)", "isotope": "17O", "quadrupole_coupling_size_MHz": 2.52, "highest_NQR_line_MHz": 0.709}}}, "ground_state": {"method": "r²SCAN+U", "program": "our DFT code", "energy_above_hull_meV_per_atom": 0, "magnetic_order_without_4f_moments": "antiferromagnetic"}, "notes_on_the_results": {"notes": ["In 10²¹ V/m², Vzz comes out as −17.2 (asymmetry 0.54) at Ho. That isn't given as a value, since the 4f electrons are frozen as a round shell, which leaves out their own gradient.", "By Löwdin's projections, O1's p orbital along the axis of Vzz holds 1.66 electrons, and the two across it 1.72 each on average; O2's p orbital along the axis of Vzz holds 1.67 electrons, and the two across it 1.72 each on average. These counts move charge from anions to cations, so they compare only between sites with like neighbours, and to about 0.03 electron. In our tests an imbalance of under 0.2 electron followed the gradient poorly.", "Where the asymmetry is near 1, Vzz's sign and axis say little."]}, "run_times": {"this_property": ["Our DFT code, r²SCAN+U single point with electric field gradients (20 atoms, 180 k-points, spin-polarised): 25 s on 16 vCPUs (AMD EPYC).", "Our DFT code, r²SCAN+U single point (20 atoms, 180 k-points, spin-polarised): 35 s on 16 vCPUs (AMD EPYC).", "Together these used 16 vCPU-minutes."]}}